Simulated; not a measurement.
{"formula": "WGa12Al6", "space_group": "R-3", "property": "orbital make-up of the electronic states", "method": {"name": "r²SCAN, with Löwdin's projections of the states", "program": "our DFT code", "known_error": "In our tests on 61 crystals, our DFT code and VASP agreed within 0.05 eV on a centre and 1 point on a share nine times in ten, but another choice of orbitals often changes a share by 10 to 60% of itself, and typically moves a centre by 0.1 eV, or by 0.3 for an early metal's d and 0.7 for a metal's p."}, "notes": ["Our DFT code projects the states on free atoms' orbitals, made orthogonal by Löwdin's method, and our own script averages over energy, so counts and shares are approximate.", "A shell's centre is the mean energy of the middle 80% of its filled states, over all its element's atoms, and its marks are the means around their 10% and 90% points. Its count includes its share of the bonds, so a formally empty shell has one too.", "Energies are from the Fermi level, and states are counted down to −17 eV. A shell may have gaps between its marks, so its centre is a mean and needn't be a level. Weight in a distant band can pull a mark far out, and the centre too.", "Densities of states are of both spins, and are converged to about 5%, except beside narrow peaks and in dips. Those at the Fermi level are averaged over about 0.1 eV, so beside a steep edge they take in its tail.", "The rest of the states lies in shells that aren't named, such as most elements' outer s, or in no orbital, as between the atoms. Most metals' empty p shells aren't projected on, so their neighbours' counts and shares take in part of that weight.", "These states are calculated without spin–orbit coupling, which would split W 5d."], "structure": {"cell": {"a": 8.906, "c": 14.651}, "sites": [["W", "3a", 0, 0, 0], ["Ga", "18f", 0.018, 0.1835, 0.8436], ["Ga", "18f", 0.1043, 0.5418, 0.0892], ["Al", "18f", 0.0209, 0.4874, 0.3459]], "relaxed_in": "r²SCAN", "starting_structure": "a calculated one from the Alexandria database"}, "values": {"filled_shells": {"W 5d": {"electrons_per_atom": 5.4, "centre_eV": -2.67, "lower_mark_eV": -5.8, "upper_mark_eV": -0.9}, "Ga 4s": {"electrons_per_atom": 1.1, "centre_eV": -6.19, "lower_mark_eV": -10.3, "upper_mark_eV": -1.6}, "Ga 4p": {"electrons_per_atom": 2.0, "centre_eV": -4.04, "lower_mark_eV": -9.0, "upper_mark_eV": -0.8}, "Al 3p": {"electrons_per_atom": 2.0, "centre_eV": -4.41, "lower_mark_eV": -9.3, "upper_mark_eV": -1.0}}, "states_at_the_fermi_level_per_eV_per_atom": 0.33, "mean_states_per_eV_per_atom_in_ranges_from_the_fermi_level": {"−1.5 to 0 eV": 0.33, "−0.3 to 0 eV": 0.33, "0 to 0.3 eV": 0.34, "0 to 1.5 eV": 0.37}, "shares_at_the_fermi_level_percent": {"Ga 4p": 50, "Al 3p": 16, "Ga 4s": 15, "W 5d": 10, "the rest": 10}, "states_at_the_fermi_level_per_eV_per_atom_of_its_element": {"W 5d": 0.6, "Ga 4s": 0.077, "Ga 4p": 0.26, "Al 3p": 0.17}}, "ground_state": {"method": "r²SCAN", "program": "our DFT code", "energy_above_hull_meV_per_atom": 122, "magnetic_order": "none"}, "notes_on_the_results": {"notes": ["Within 1.5 eV of the Fermi level the density of states, per eV and atom and averaged over about 0.1 eV, is highest (0.47) at the lower end of that range. Within 1.5 eV of the Fermi level it is lowest (0.28) at −0.45 eV."]}, "run_times": {"this_property": ["Our DFT code, r²SCAN single point with density of states (19 atoms, 5×5×5 k-mesh, 10×10×10 k-mesh for the density of states): 89 s on 16 vCPUs (Intel Xeon)."]}}